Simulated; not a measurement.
{"material": "Ir(001) on Al₂O₃(0001) (corundum structure)", "family": "metal films on oxides and halides", "design": {"metal": "Ir(001)", "substrate": "Al2O3(0001)"}, "interface": "Ir(001) on Al₂O₃(0001) (corundum structure)", "metal_structure": "fcc", "model": "A clean film on a clean face, at 0 K. It is strained to a common cell with at least six of its atoms to a layer, and never to a smaller one or a multiple of that, even where the two lattices match, so it usually meets the face at many different sites. The work of adhesion is the work to part them, or twice the metal's surface energy if that is less. The contact angle follows from it by the Young–Dupré equation.", "method": "r²SCAN+rVV10 with PAW at 450 eV, in the DFT code. The learned potential PET-MAD searched for the face's reconstruction and the film's placing, and DFT relaxed the lowest that it found, with the ceramic's lower half held and the film's outer layers rigid. There is no dipole correction. Each material's crystal and surface energy, and an insulator's band edges, were calculated once beforehand, and aren't among this design's timed runs.", "check_against_measurements": {"summary": "The work of adhesion was compared with published wetting, mostly read at second hand (Harding 1970, Ogino 1973, Li 1992, Gladkikh 2015, and others). Nearly all is of liquid drops, whose works were divided by 0.78, the median ratio of the liquids' measured tensions to the calculated surface energies. On 46 pairs, changes were 0.73 J/m² off, against 0.84 for predicting none, but changes of substrate alone were no better than predicting none, and Fe, Co and Ni on silica came out about 1 J/m² too low. So the least change is supported only for a change of metal. A single contact angle, fitted to all pairs, does better, at 0.60. Pairs that reacted in the laboratory were left out, though some are allowed here, such as Ti on MgO. The angle was not scored, and the height and the barrier are unchecked. Three pairs that were found later, on Y₂O₃ and BaTiO₃, were missed by 0.4 to 0.6 J/m², and leave those figures nearly as they are. Only 16 of the listed crystals were compared, so the rest are unchecked, as are films of Sb, Bi and compounds.", "properties": {"work of adhesion": {"bar": "missed, with an error in a change of 0.73 J/m² where at most 0.45 was allowed, and 73% of signs right where 80% were needed", "least_change_taken_as_resolved": "0.8 J/m²"}}, "failed": {"a work of adhesion's change between two substrates": "an error in a change of 0.68 J/m², against a bar of 0.45 and 0.60 for predicting no change"}}, "known_limit": "The work to part is the strained film's, while the metal's surface energy is the unstrained one. The contact angle, the cap on the work of adhesion and any interface energy therefore mix the two, and may be biased where the strain changes the film's area by over 5%, as it does in this cell. The size of that bias wasn't calculated.", "work_of_adhesion_J_per_m2": 1.46, "work_to_part_J_per_m2": 1.46, "work_to_part_before_sides_relax_J_per_m2": 2.09, "work_to_part_by_PET_MAD_J_per_m2": 0.85, "given_back_as_sides_relax_J_per_m2": {"film": 0.16, "ceramic": 0.46}, "contact_angle_degrees": 126, "metal_surface_energy_J_per_m2": 3.55, "ceramic_surface_energy_mean_of_both_faces_J_per_m2": 2.13, "first_layer_above_highest_ceramic_atom_angstrom": 1.96, "first_layer_to_nearest_ceramic_atom": {"Ir–Al": {"least_angstrom": 2.4, "mean_angstrom": 2.74, "film_atoms": 15, "film_atoms_near_the_least": 9, "near_means_within_angstrom": 0.35}, "Ir–O": {"least_angstrom": 2.31, "mean_angstrom": 2.77, "film_atoms": 15, "film_atoms_near_the_least": 5, "near_means_within_angstrom": 0.35}}, "in_the_top_angstrom_of_a_cell_of_the_bare_face": "1 Al and 3 O", "area_angstrom2": 117.3, "film_principal_strains": [0.0516, 0.0119], "angle_as_laid_between_film_shortest_in_plane_bond_and_face_shortest_repeat_degrees": 0.0, "k_mesh": [3, 2, 1], "electron_barrier_with_HSE06_edges_eV": 5.54, "ceramic_HSE06_gap_on_its_mesh_eV": 8.16, "barrier_range_over_the_middle_atoms_eV": 0.57, "barrier_definition": "The bulk's HSE06 conduction edge, lined up on the electrostatic potential at the slab's middle atoms, less the slab's r²SCAN+rVV10 Fermi level. The range is the span of those atoms' line-ups. That span is between single sites of a thin, relaxed slab, and isn't the mean's error. In 173 test designs the innermost atoms alone moved the mean by at most about 0.25 eV.", "bulk_HSE06_and_r2SCAN_edges_seconds_on_16_CPUs": 27, "structure_relaxed_by_PET_MAD": {"cell_angstrom": [[0.0, 8.231, 0.0], [-14.256, 0.0, 0.0], [0.0, 0.0, 25.896]], "elements": ["Al", "Al", "Al", "Al", "Al", "Al", "O", "O", "O", "O", "O", "O", "O", "O", "O", "O", "O", "O", "O", "O", "O", "O", "O", "O", "Al", "Al", "Al", "Al", "Al", "Al", "Al", "Al", "Al", "Al", "Al", "Al", "O", "O", "O", "O", "O", "O", "O", "O", "O", "O", "O", "O", "O", "O", "O", "O", "O", "O", "Al", "Al", "Al", "Al", "Al", "Al", "Al", "Al", "Al", "Al", "Al", "Al", "O", "O", "O", "O", "O", "O", "O", "O", "O", "O", "O", "O", "O", "O", "O", "O", "O", "O", "Al", "Al", "Al", "Al", "Al", "Al", "Al", "Al", "Al", "Al", "Al", "Al", "O", "O", "O", "O", "O", "O", "O", "O", "O", "O", "O", "O", "O", "O", "O", "O", "O", "O", "Al", "Al", "Al", "Al", "Al", "Al", "Ir", "Ir", "Ir", "Ir", "Ir", "Ir", "Ir", "Ir", "Ir", "Ir", "Ir", "Ir", "Ir", "Ir", "Ir", "Ir", "Ir", "Ir", "Ir", "Ir", "Ir", "Ir", "Ir", "Ir", "Ir", "Ir", "Ir", "Ir", "Ir", "Ir", "Ir", "Ir", "Ir", "Ir", "Ir", "Ir", "Ir", "Ir", "Ir", "Ir", "Ir", "Ir", "Ir", "Ir", "Ir", "Ir", "Ir", "Ir", "Ir", "Ir", "Ir", "Ir", "Ir", "Ir", "Ir", "Ir", "Ir", "Ir", "Ir", "Ir"], "positions_angstrom": [[-9.506, 2.741, 5.5], [-11.882, 6.857, 5.5], [-4.754, 2.741, 5.5], [-7.13, 6.857, 5.5], [-0.002, 2.741, 5.5], [-2.378, 6.857, 5.5], [-5.628, 1.307, 5.658], [-8.004, 5.422, 5.658], [-0.876, 1.307, 5.658], [-3.252, 5.422, 5.658], [-10.38, 1.307, 5.658], [-12.756, 5.422, 5.658], [-7.826, 2.702, 5.659], [-10.203, 6.817, 5.659], [-3.074, 2.702, 5.659], [-5.45, 6.817, 5.659], [-12.579, 2.702, 5.659], [-0.698, 6.817, 5.659], [-7.935, 0.101, 5.658], [-10.311, 4.216, 5.658], [-3.183, 0.101, 5.658], [-5.559, 4.216, 5.658], [-12.688, 0.101, 5.658], [-0.807, 4.216, 5.658], [-9.506, 8.229, 6.536], [-11.882, 4.114, 6.536], [-4.754, 8.229, 6.536], [-7.13, 4.114, 6.536], [-0.002, 8.229, 6.536], [-2.378, 4.114, 6.536], [-7.13, 1.37, 6.803], [-9.506, 5.486, 6.803], [-2.378, 1.37, 6.803], [-4.754, 5.486, 6.803], [-11.882, 1.37, 6.803], [-0.002, 5.486, 6.803], [-6.231, 8.226, 7.804], [-8.607, 4.111, 7.804], [-1.479, 8.226, 7.804], [-3.855, 4.111, 7.804], [-10.983, 8.226, 7.804], [-13.359, 4.111, 7.804], [-11.139, 2.836, 7.804], [-13.515, 6.952, 7.804], [-6.387, 2.836, 7.804], [-8.763, 6.952, 7.804], [-1.635, 2.836, 7.804], [-4.011, 6.952, 7.804], [-8.77, 1.281, 7.804], [-11.146, 5.396, 7.804], [-4.017, 1.281, 7.804], [-6.394, 5.396, 7.804], [-13.522, 1.281, 7.804], [-1.641, 5.396, 7.804], [-9.504, 2.744, 8.661], [-11.88, 6.859, 8.661], [-4.752, 2.744, 8.661], [-7.128, 6.859, 8.661], [0.0, 2.744, 8.661], [-2.376, 6.859, 8.661], [-9.504, -0.002, 9.143], [-11.877, 4.116, 9.158], [-4.758, 0.006, 9.151], [-7.128, 4.12, 9.15], [0.006, -0.002, 9.159], [-2.385, 4.109, 9.161], [-8.023, 2.748, 9.97], [-10.427, 6.855, 9.947], [-3.281, 2.74, 10.058], [-5.644, 6.859, 9.97], [-12.791, 2.718, 9.994], [-0.893, 6.844, 9.985], [-10.231, 4.03, 9.956], [-12.651, 8.137, 10.04], [-5.451, 4.024, 10.005], [-7.853, 8.14, 9.952], [-0.738, 4.001, 9.965], [-3.117, 8.146, 10.011], [-10.235, 1.482, 9.945], [-12.655, 5.612, 10.004], [-5.461, 1.474, 10.006], [-7.872, 5.59, 9.964], [-0.715, 1.466, 10.004], [-3.133, 5.579, 10.01], [-7.14, 1.381, 10.955], [-9.522, 5.5, 10.954], [-2.334, 1.37, 10.98], [-4.781, 5.512, 10.963], [-11.83, 1.374, 10.96], [-0.025, 5.432, 10.919], [-9.5, 2.75, 11.236], [-11.871, 6.889, 11.279], [-4.758, 2.742, 11.307], [-7.158, 6.862, 11.222], [0.03, 2.729, 11.282], [-2.367, 6.864, 11.256], [-8.635, 1.424, 12.096], [-11.011, 5.545, 12.073], [-3.934, 1.421, 12.32], [-6.263, 5.543, 12.072], [-13.373, 1.445, 12.316], [-1.484, 5.544, 12.081], [-6.448, 0.042, 12.078], [-8.82, 4.168, 12.119], [-1.63, 0.044, 12.081], [-4.028, 4.126, 12.338], [-11.121, 0.076, 12.049], [-13.521, 4.18, 12.081], [-6.354, 2.665, 12.1], [-8.721, 6.79, 12.092], [-1.575, 2.644, 12.111], [-3.948, 6.769, 12.167], [-11.087, 2.668, 12.065], [-13.338, 6.847, 12.448], [-9.498, 8.248, 12.63], [-11.841, 4.127, 12.585], [-4.848, 8.186, 12.64], [-7.149, 4.135, 12.568], [-0.067, 8.272, 12.823], [-2.284, 4.123, 12.676], [-15.625, 9.647, 14.833], [-12.818, 9.67, 14.647], [-9.937, 9.604, 14.855], [-7.077, 9.66, 14.803], [-18.422, 9.665, 14.659], [-15.648, 6.877, 14.853], [-12.84, 6.847, 14.634], [-9.933, 6.922, 14.852], [-7.069, 6.867, 14.835], [-18.479, 6.888, 14.741], [-15.656, 12.382, 14.988], [-12.792, 12.37, 14.876], [-9.952, 12.378, 14.819], [-7.087, 12.383, 15.003], [-18.488, 12.398, 14.664], [-17.124, 11.022, 16.63], [-14.184, 10.949, 16.621], [-11.399, 11.014, 16.603], [-8.547, 10.98, 16.622], [-5.56, 10.97, 16.569], [-17.097, 8.273, 16.586], [-14.208, 8.272, 16.582], [-11.465, 8.263, 16.523], [-8.468, 8.273, 16.599], [-5.6, 8.273, 16.556], [-17.118, 5.502, 16.644], [-14.179, 5.583, 16.621], [-11.41, 5.532, 16.594], [-8.548, 5.552, 16.63], [-5.571, 5.536, 16.599], [-15.643, 9.64, 18.479], [-12.792, 9.64, 18.479], [-9.94, 9.64, 18.479], [-7.089, 9.64, 18.479], [-18.494, 9.64, 18.479], [-15.643, 6.896, 18.479], [-12.792, 6.896, 18.479], [-9.94, 6.896, 18.479], [-7.089, 6.896, 18.479], [-18.494, 6.896, 18.479], [-15.643, 12.383, 18.479], [-12.792, 12.383, 18.479], [-9.94, 12.383, 18.479], [-7.089, 12.383, 18.479], [-18.494, 12.383, 18.479], [-17.068, 11.011, 20.396], [-14.217, 11.011, 20.396], [-11.366, 11.011, 20.396], [-8.515, 11.011, 20.396], [-5.663, 11.011, 20.396], [-17.068, 8.268, 20.396], [-14.217, 8.268, 20.396], [-11.366, 8.268, 20.396], [-8.515, 8.268, 20.396], [-5.663, 8.268, 20.396], [-17.068, 5.524, 20.396], [-14.217, 5.524, 20.396], [-11.366, 5.524, 20.396], [-8.515, 5.524, 20.396], [-5.663, 5.524, 20.396]]}, "structure_relaxed_by_DFT": {"cell_angstrom": [[0.0, 8.231, 0.0], [-14.256, 0.0, 0.0], [0.0, 0.0, 25.896]], "elements": ["Al", "Al", "Al", "Al", "Al", "Al", "O", "O", "O", "O", "O", "O", "O", "O", "O", "O", "O", "O", "O", "O", "O", "O", "O", "O", "Al", "Al", "Al", "Al", "Al", "Al", "Al", "Al", "Al", "Al", "Al", "Al", "O", "O", "O", "O", "O", "O", "O", "O", "O", "O", "O", "O", "O", "O", "O", "O", "O", "O", "Al", "Al", "Al", "Al", "Al", "Al", "Al", "Al", "Al", "Al", "Al", "Al", "O", "O", "O", "O", "O", "O", "O", "O", "O", "O", "O", "O", "O", "O", "O", "O", "O", "O", "Al", "Al", "Al", "Al", "Al", "Al", "Al", "Al", "Al", "Al", "Al", "Al", "O", "O", "O", "O", "O", "O", "O", "O", "O", "O", "O", "O", "O", "O", "O", "O", "O", "O", "Al", "Al", "Al", "Al", "Al", "Al", "Ir", "Ir", "Ir", "Ir", "Ir", "Ir", "Ir", "Ir", "Ir", "Ir", "Ir", "Ir", "Ir", "Ir", "Ir", "Ir", "Ir", "Ir", "Ir", "Ir", "Ir", "Ir", "Ir", "Ir", "Ir", "Ir", "Ir", "Ir", "Ir", "Ir", "Ir", "Ir", "Ir", "Ir", "Ir", "Ir", "Ir", "Ir", "Ir", "Ir", "Ir", "Ir", "Ir", "Ir", "Ir", "Ir", "Ir", "Ir", "Ir", "Ir", "Ir", "Ir", "Ir", "Ir", "Ir", "Ir", "Ir", "Ir", "Ir", "Ir"], "positions_angstrom": [[-9.506, 2.741, 5.5], [-11.882, 6.857, 5.5], [-4.754, 2.741, 5.5], [-7.13, 6.857, 5.5], [-0.002, 2.741, 5.5], [-2.378, 6.857, 5.5], [-5.628, 1.307, 5.658], [-8.004, 5.422, 5.658], [-0.876, 1.307, 5.658], [-3.252, 5.422, 5.658], [-10.38, 1.307, 5.658], [-12.756, 5.422, 5.658], [-7.826, 2.702, 5.659], [-10.203, 6.817, 5.659], [-3.074, 2.702, 5.659], [-5.45, 6.817, 5.659], [-12.579, 2.702, 5.659], [-0.698, 6.817, 5.659], [-7.935, 0.101, 5.658], [-10.311, 4.216, 5.658], [-3.183, 0.101, 5.658], [-5.559, 4.216, 5.658], [-12.688, 0.101, 5.658], [-0.807, 4.216, 5.658], [-9.506, 8.229, 6.536], [-11.882, 4.114, 6.536], [-4.754, 8.229, 6.536], [-7.13, 4.114, 6.536], [-0.002, 8.229, 6.536], [-2.378, 4.114, 6.536], [-7.13, 1.37, 6.803], [-9.506, 5.486, 6.803], [-2.378, 1.37, 6.803], [-4.754, 5.486, 6.803], [-11.882, 1.37, 6.803], [-0.002, 5.486, 6.803], [-6.231, 8.226, 7.804], [-8.607, 4.111, 7.804], [-1.479, 8.226, 7.804], [-3.855, 4.111, 7.804], [-10.983, 8.226, 7.804], [-13.359, 4.111, 7.804], [-11.139, 2.836, 7.804], [-13.515, 6.952, 7.804], [-6.387, 2.836, 7.804], [-8.763, 6.952, 7.804], [-1.635, 2.836, 7.804], [-4.011, 6.952, 7.804], [-8.77, 1.281, 7.804], [-11.146, 5.396, 7.804], [-4.017, 1.281, 7.804], [-6.394, 5.396, 7.804], [-13.522, 1.281, 7.804], [-1.641, 5.396, 7.804], [-9.504, 2.744, 8.661], [-11.88, 6.859, 8.661], [-4.752, 2.744, 8.661], [-7.128, 6.859, 8.661], [0.0, 2.744, 8.661], [-2.376, 6.859, 8.661], [-9.502, -0.002, 9.116], [-11.878, 4.117, 9.132], [-4.758, 0.002, 9.128], [-7.128, 4.119, 9.128], [0.004, -0.003, 9.134], [-2.378, 4.115, 9.145], [-8.026, 2.753, 9.97], [-10.415, 6.853, 9.943], [-3.279, 2.743, 10.039], [-5.634, 6.863, 9.995], [-12.788, 2.725, 9.992], [-0.902, 6.85, 9.984], [-10.232, 4.027, 9.961], [-12.641, 8.137, 10.007], [-5.459, 4.02, 9.996], [-7.852, 8.136, 9.953], [-0.74, 4.012, 9.986], [-3.133, 8.137, 10.029], [-10.229, 1.479, 9.944], [-12.642, 5.602, 9.995], [-5.469, 1.467, 10.0], [-7.869, 5.586, 9.963], [-0.717, 1.466, 9.998], [-3.138, 5.585, 10.035], [-7.142, 1.383, 10.934], [-9.514, 5.494, 10.941], [-2.342, 1.374, 10.963], [-4.783, 5.486, 10.977], [-11.835, 1.368, 10.935], [-0.003, 5.47, 10.952], [-9.498, 2.75, 11.224], [-11.86, 6.88, 11.235], [-4.767, 2.753, 11.27], [-7.15, 6.85, 11.21], [0.028, 2.732, 11.262], [-2.37, 6.867, 11.252], [-8.63, 1.427, 12.086], [-10.998, 5.553, 12.066], [-3.916, 1.442, 12.252], [-6.271, 5.532, 12.068], [-13.355, 1.43, 12.269], [-1.487, 5.566, 12.104], [-6.48, 0.041, 12.095], [-8.831, 4.16, 12.141], [-1.639, 0.05, 12.079], [-4.025, 4.143, 12.273], [-11.135, 0.064, 12.026], [-13.521, 4.168, 12.09], [-6.355, 2.657, 12.087], [-8.712, 6.775, 12.084], [-1.566, 2.623, 12.119], [-3.948, 6.774, 12.267], [-11.077, 2.65, 12.058], [-13.372, 6.812, 12.303], [-9.502, 8.241, 12.555], [-11.828, 4.122, 12.534], [-4.86, 8.242, 12.583], [-7.147, 4.122, 12.602], [-0.044, 8.246, 12.751], [-2.283, 4.116, 12.642], [-15.636, 9.665, 14.702], [-12.838, 9.674, 14.564], [-9.953, 9.59, 14.753], [-7.099, 9.689, 14.702], [-18.411, 9.648, 14.586], [-15.633, 6.838, 14.727], [-12.848, 6.829, 14.573], [-9.949, 6.916, 14.75], [-7.097, 6.812, 14.736], [-18.413, 6.833, 14.569], [-15.647, 12.369, 14.921], [-12.812, 12.366, 14.784], [-9.915, 12.366, 14.691], [-7.086, 12.371, 14.998], [-18.48, 12.361, 14.617], [-17.121, 11.006, 16.539], [-14.173, 10.9, 16.51], [-11.387, 11.008, 16.475], [-8.592, 10.942, 16.521], [-5.532, 10.915, 16.453], [-17.084, 8.249, 16.462], [-14.23, 8.256, 16.462], [-11.472, 8.246, 16.416], [-8.462, 8.258, 16.48], [-5.606, 8.251, 16.416], [-17.119, 5.498, 16.544], [-14.168, 5.599, 16.517], [-11.386, 5.502, 16.476], [-8.596, 5.56, 16.529], [-5.527, 5.585, 16.461], [-15.645, 9.624, 18.362], [-12.794, 9.624, 18.362], [-9.943, 9.624, 18.362], [-7.092, 9.624, 18.362], [-18.497, 9.624, 18.362], [-15.645, 6.88, 18.362], [-12.794, 6.88, 18.362], [-9.943, 6.88, 18.362], [-7.092, 6.88, 18.362], [-18.497, 6.88, 18.362], [-15.645, 12.367, 18.362], [-12.794, 12.367, 18.362], [-9.943, 12.367, 18.362], [-7.092, 12.367, 18.362], [-18.497, 12.367, 18.362], [-17.071, 10.996, 20.279], [-14.22, 10.996, 20.279], [-11.368, 10.996, 20.279], [-8.517, 10.996, 20.279], [-5.666, 10.996, 20.279], [-17.071, 8.252, 20.279], [-14.22, 8.252, 20.279], [-11.368, 8.252, 20.279], [-8.517, 8.252, 20.279], [-5.666, 8.252, 20.279], [-17.071, 5.508, 20.279], [-14.22, 5.508, 20.279], [-11.368, 5.508, 20.279], [-8.517, 5.508, 20.279], [-5.666, 5.508, 20.279]]}, "notes_on_the_results": {"warnings": ["The ceramic's top, from which the height is taken, is at its highest Al, and 0.47 Å above the bare face's. Of the atoms in its outer 1 Å, 6 of 6 Al have risen by 0.26 to 0.47 Å, 5 of 18 O have risen by 0.12 to 0.17 Å and 1 of 18 O has sunk by 0.11 Å. The rest have kept their heights within 0.1 Å."]}, "run_times": ["search of a film's placings with PET-MAD (180 atoms): 144 s on 16 vCPUs (AMD EPYC).", "r²SCAN+rVV10 relaxation of a slab, 5 runs (60 to 180 atoms): 41 to 543 s each on 16 vCPUs (AMD EPYC, Intel Xeon).", "r²SCAN+rVV10 levels of a slab (180 atoms): 116 s on 16 vCPUs (AMD EPYC)."]}